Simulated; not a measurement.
{"formula": "MgHgCd2Se4", "space_group": "I-42m", "property": "point defect", "of": {"defect": "Mg vacancy"}, "method": {"name": "r²SCAN+rVV10 supercell at one k-point, searched from several starting structures in PBEsol, corrected for its size, and set against HSE06's band edges", "program": "VASP 6.6.1, with our DFT code for the band edges and the permittivity, and pydefect 0.10.1 for the correction", "known_error": "This sort of defect wasn't checked systematically, but donors' levels deeper than 0.1 eV were 0.4 eV from measured ones on average, and anion vacancies' 0.6 eV; formation energies were 0.5 eV off for Schottky and Frenkel pairs, nearly all in halides, and a like calculation of neutral oxygen vacancies was 0.8 eV off."}, "notes": ["Charges from +4 to −2 were calculated, in a supercell of 48 atoms whose images lie 11.3 Å apart. There, at one mean-value k-point, away from Γ, VASP relaxed 39 defect structures with PBEsol, and then, with r²SCAN+rVV10, the best at each charge that the defect held. A relaxation stops, often at its first step in the second functional, once it is predicted to gain under 4 meV more in the first or 8 meV in the second, and that gain is counted. One that runs out of steps may have up to 50 meV left. The size correction (after Kumagai and Oba) uses a static permittivity of 10.7 to 11.7 by axis.", "At a charge of 0 or above, the vacancy's holes can bond the anions around it in many ways. So further starting structures brought those anions together, or moved one towards the empty site. The most promising new structures, if any, were also relaxed in r²SCAN+rVV10, and count where it finds them clearly lower. A still lower one isn't ruled out.", "The remaining notes are on the crystal's structure and ground state.", "Without spin–orbit coupling, a narrow gap in r²SCAN+rVV10 of a compound of Sb, Te, Hg or Tl can be too wide as well as too narrow.", "With spin–orbit coupling a gap in r²SCAN+rVV10 is usually too narrow, so it needn't be nearer the real one than the gap without."], "caution": "Some of these results are doubtful; see the notes after them.", "structure": {"cell": {"a": 6.058, "c": 12.167}, "sites": [["Mg", "2a", 0, 0, 0], ["Hg", "2b", 0, 0, 0.5], ["Cd", "4d", 0, 0.5, 0.25], ["Se", "8i", 0.2424, 0.2424, 0.1233]], "relaxed_in": "r²SCAN+rVV10", "starting_structure": "a calculated one from the Alexandria database"}, "values": {"host_band_gap_eV": 1.61, "stable_charges": [2, 0, -2], "further_charges_may_be_stable": true, "transition_levels": [{"charges": "+2/0", "above_valence_band_eV": 0.44, "below_conduction_band_eV": 1.17}, {"charges": "0/-2", "above_valence_band_eV": 0.84, "below_conduction_band_eV": 0.77}], "formation_energy_with_fermi_level_at_valence_band_top_eV": {"+4": 1.21, "+2": 0.81, "0": 1.68, "-2": 3.36}, "formation_energy_with_fermi_level_in_mid_gap_eV": 1.68, "growth_for_these_energies": {"favours_the_defect": "most", "chemical_potentials_from_elements_at_0_K_eV": {"Mg": -2.88}, "in_equilibrium_with": ["the phases into which the crystal would decompose, in its place", "solid MgSe from the Materials Project", "solid MgSe₂ from the Materials Project"]}, "opposite_growth": {"chemical_potentials_from_elements_at_0_K_eV": {"Mg": -2.44}, "in_equilibrium_with": ["the phases into which the crystal would decompose, in its place", "elemental Hg", "solid HgSe from the Materials Project", "solid MgSe from the Materials Project"], "adds_to_formation_energy_eV": 0.44}}, "ground_state": {"method": "r²SCAN+rVV10", "program": "our DFT code", "energy_above_hull_meV_per_atom": 18, "magnetic_order": "none"}, "notes_on_the_results": {"notes": ["Aligned by the mean electrostatic potential, HSE06's valence-band top lies 0.28 eV below r²SCAN+rVV10's, and its conduction-band bottom 0.22 eV above r²SCAN+rVV10's, whose gap is 1.10 eV with the supercell's settings. These values leave out spin–orbit coupling, which narrows the ground state's gap by 0.10 eV. Unless it is said below, a deep level stays put while those edges move, so its depth changes by that edge's shift.", "The level (+2/0) takes more than one electron at once, and there the charge +1 lies at most 0.44 eV higher (which is what a free hole adds to the charge of 0), so the size of any negative U isn't known. The level (0/−2) takes more than one electron at once, but there the charge −1 lies 0.07 eV higher with its hole self-trapped (and its self-interaction taken out), so near that a negative U isn't shown.", "At a charge of −2, its 4 nearest Se (at first 2.56 Å away) move about 0.25 Å inwards. At a charge of 0, its 4 nearest Se (at first 2.56 Å away) move by 0.2 to 0.6 Å inwards, and two Se have formed a bond of 2.41 Å. At a charge of +2, its 4 nearest Se (at first 2.56 Å away) move about 0.55 Å inwards, and 4 atoms have between them formed 2 Se–Se bonds of 2.41 Å.", "At a charge of +4 it or the atoms near it can rearrange, but the best such structure that was found misses being stable by 0.40 eV where it comes nearest: one Se atom nearby moves 2.1 Å towards the site, and then has 2 Se at 2.29 to 2.41 Å, while one other Se atom moves 1.9 Å towards the site, and 4 atoms have between them formed 3 Se–Se bonds of 2.29 to 2.42 Å.", "These energies put the crystal 18 meV per atom above its competing phases of other formulas, which is within the functional's error, so it is taken as level with them, which narrows the chemical potentials' range or fixes them.", "The following capture's numbers are only for information, and aren't settled, since one of its two states is never stable. At a charge of −1 the defect can capture an electron from the conduction-band bottom, which frees 0.84 eV. The atoms then move, by 8.6 amu^½ Å in mass-weighted distance, and give 0.51 eV to phonons, so the emission peaks at 0.33 eV. Of that relaxation, 0.09 eV is the correction for the cell's size, mostly for the ions' polarisation beyond it. The motion and its forces are only those within the cell. By the forces that set off that motion, the phonons' mean energy is 11 meV, and so the Huang–Rhys factor is 46. That makes the band 0.18 eV wide at half its height in the cold, and 0.39 eV at 300 K. The two states' parabolas cross 0.05 eV up, which is the classical barrier to capture without light. Any error in HSE06's gap passes into these energies. This capture is at the level (−1/−2), 0.77 eV above the valence-band top and 0.84 eV below the conduction-band bottom. That isn't among the levels above, since the state at a charge of −1 misses being stable by 0.07 eV where it comes nearest. In that state the hole traps itself. 65% of its orbital is on one Se. The Se's bond to Hg, of 2.60 Å, lengthens by 0.12 Å, and its 2 bonds to Cd, of 2.61 Å, lengthen by 0.06 Å. The Se moves 0.53 Å relative to those neighbours.", "With the Fermi level at the valence-band top, the formation energy is 2.60 eV at a charge of −1. By these runs that charge is never stable.", "The size correction reaches 1.6 eV, so the energy at a charge of +4 is less sure. Only the nearest neighbours are listed, so longer bonds may be left out."]}, "run_times": {"this_property": ["Our DFT code, r²SCAN single point, 2 runs (8 atoms): 9 s (75 k-points) and 14 s (200 k-points) on 4 vCPUs (AMD EPYC).", "Our DFT code, r²SCAN single point with band energies, 3 runs (8 atoms, 75 k-points): from 8 s (bands at 4 k-points) to 16 s (bands at 49 k-points) on 4 vCPUs (AMD EPYC), summing to 36 s.", "Our DFT code, HSE06 single point (8 atoms, 75 k-points): 49 s on 16 vCPUs (AMD EPYC).", "Our DFT code, r²SCAN DFPT Γ-point phonons, permittivity and Born charges with their ground state (8 atoms, 5×5×5 k-mesh, 8×8×8 k-mesh for the density and further k-points of its own for the field's response): 88 s on 16 vCPUs (AMD EPYC).", "pydefect, finite-size charge corrections, 43 runs: 2 to 3 s each on 4 vCPUs, summing to 91 s.", "Its runs, timed or not, include those on the perfect crystal, and any on an element, but not those behind its hull of competing phases."]}}